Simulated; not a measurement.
{"formula": "BiMgPuO6", "space_group": "P-31c", "property": "band gap", "method": {"name": "HSE06, without phonons or spin–orbit coupling", "program": "dft", "known_error": "We have no test on such magnets, and in our tests on four magnetic dioxides of actinides HSE06 missed the measured gap by 0.3 eV on average."}, "notes": ["Whether the gap is direct is judged in the zone of the magnetic cell, which is twice as large as the crystal's primitive cell and folds its bands.", "Spin–orbit coupling, which is left out, splits a partly filled f shell, and may change this gap markedly.", "The remaining notes are on the crystal's structure and ground state.", "A partly filled 5f shell has several states in r²SCAN, and a calculation can end in one that is up to 0.1 eV per atom above the lowest, with another gap and another ranking of the magnetic orders.", "r²SCAN puts the filled 5f levels of plutonium too high and the empty ones too low, so the real gap may be much wider than r²SCAN's, as it was by 1.5 to 2 eV in our tests of three dioxides.", "r²SCAN can choose the wrong magnetic order, or give one to a crystal that really has none."], "caution": "The crystal's structure or ground state is in some doubt; see the notes after the results.", "structure": {"cell": {"a": 5.368, "c": 9.883}, "sites": [["Bi", "2b", 0, 0, 0], ["Mg", "2c", "1/3", "2/3", 0.25], ["Pu", "2d", "2/3", "1/3", 0.25], ["O", "12i", 0.0127, 0.3635, 0.6392]], "relaxed_in": "r²SCAN", "starting_structure": "a calculated one from the Alexandria database"}, "values": {"band_gap_eV": 2.11, "gap_type": "indirect", "least_direct_gap_eV": 2.15, "band_gap_with_spin_orbit_eV": null}, "ground_state": {"method": "r²SCAN", "program": "dft", "energy_above_hull_meV_per_atom": 39, "band_gap_eV": 1.14, "band_gap_with_spin_orbit_eV": 0.97, "magnetic_order": "antiferromagnetic"}, "notes_on_the_results": {"notes": ["HSE06 with spin–orbit coupling isn't set up here for magnets. The change that the coupling makes in r²SCAN would leave a gap of 1.94 eV, but what it does to this partly filled shell there needn't hold in HSE06.", "The remaining notes are on the crystal's structure and ground state.", "The ground state's moments on plutonium are the spins alone, without the orbital moments that spin–orbit coupling brings. The real moments on plutonium, and their order, may be quite different, or they may vanish.", "The ground state's band edges weren't searched for again with spin–orbit coupling, so its gap with that may be too wide."]}, "run_times": {"this_property": ["HSE06 single point with band energies, 2 runs (36 atoms, 16 k-points, bands at 5 k-points, spin-polarised): 12 to 20 min each on 16 vCPUs (Intel Xeon).", "PBEsol+U single point, 2 runs (36 atoms, 6 k-points, spin-polarised): 23 to 24 s each on 4 vCPUs (Intel Xeon).", "PBEsol+U search for the lowest filling of the orbitals (36 atoms, 6 k-points, spin-polarised, light settings): 18 s on 4 vCPUs (Intel Xeon).", "Together these used 8.7 vCPU-hours."]}}